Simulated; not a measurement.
{"formula": "Rb3VTe2Se2", "space_group": "Fmm2", "property": "effective masses", "method": {"name": "r²SCAN+rVV10 without spin–orbit coupling or phonons, as the bare bands' conductivity masses, averaged over each edge's carriers at 300 K", "program": "The DFT code and BoltzTraP2 26.3.1", "known_error": "In our tests against HSE06 with spin–orbit coupling, r²SCAN's mean masses were 8% off for the electrons of 12 semiconductors and 13% off for the holes of nine, which were mostly too light."}, "notes": ["A carrier's mass is the harmonic mean over directions.", "The distance to the next band is the least at one k-point, among the states within 0.1 eV of the edge.", "Spin–orbit coupling on its heavy atoms can change the masses markedly.", "Coordinates of k are in the reciprocal axes of the conventional cell.", "The remaining notes are on the crystal's structure and ground state.", "Without spin–orbit coupling, a narrow gap in r²SCAN+rVV10 of a compound of Sb, Te, Hg or Tl can be too wide as well as too narrow."], "values": {"electron_mass_mₑ": 1.3, "electron_masses_by_direction_mₑ": {"along b": 0.93, "along a": 1.5, "along c": 1.9}, "electron_density_of_states_mass_mₑ": 1.3, "effective_density_of_conduction_states_at_300_K_per_cm3": 3.7e+19, "conduction_bottom_at": "zone-boundary point k = (0, 0, 1)", "distance_to_the_next_conduction_band_eV": 0.1, "hole_mass_mₑ": 1.0, "hole_masses_by_direction_mₑ": {"along b": 0.61, "along c": 1.1, "along a": 2.9}, "hole_density_of_states_mass_mₑ": 1.1, "effective_density_of_valence_states_at_300_K_per_cm3": 3.1e+19, "valence_top_at": "zone-boundary point k = (0, 0, 1)", "distance_to_the_next_valence_band_eV": 0.08}, "structure": {"cell": {"a": 10.844, "b": 12.788, "c": 8.684}, "sites": [["Rb", "4a", 0, 0, 0], ["Rb", "8b", 0.25, 0.25, 0.0983], ["V", "4a", 0, 0, 0.5173], ["Te", "8c", 0, 0.164, 0.3527], ["Se", "8d", 0.1697, 0, 0.6672]], "relaxed_in": "r²SCAN+rVV10", "starting_structure": "a calculated one from the Open Quantum Materials Database"}, "ground_state": {"method": "r²SCAN+rVV10", "program": "dft", "energy_above_hull_meV_per_atom": 58, "magnetic_order": "none"}, "run_times": {"this_property": ["r²SCAN+rVV10 single point with band energies (8 atoms, 45 k-points, bands at 42 k-points): 39 s on 4 vCPUs (Intel Xeon).", "r²SCAN+rVV10 single point with band energies, 4 runs (8 atoms, 45 k-points): from 11 s (bands at 320 k-points) to 25 s (bands at 123 k-points) on 16 vCPUs, summing to 83 s.", "BoltzTraP2, band interpolation and Boltzmann transport (8 atoms, 5 bands, 273 irreducible k-points): 3 s on 4 vCPUs (AMD EPYC).", "Together these used 25 vCPU-minutes."]}}